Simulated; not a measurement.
{"subject": "A step of wet etching: the Si–O bond of SiF–O at a bridgehead of the cage Si(OSiH₂O)₃SiH, attacked in water by F⁻, with 3 further water molecules", "context": "The cluster is a free molecule that stands for one site of SiO₂, with no lattice to hold it. The etchant is met in ammonium fluoride and buffered HF. Clusters and etchants are crossed systematically, so this needn't be a workable etch, and one step's rate isn't a film's etch rate.", "cluster_smiles": "F[Si:1]12O[SiH2]O[SiH](O[SiH2]O1)O[SiH2][O:2]2", "etchant_smiles": "[F-:3]", "numbered_atoms": "1 is the centre, 2 leaves it, and 3 or an atom like it attacks. Protons on N, O, S and halogens are free to move, so the names are of the starting forms.", "total_charge": -1, "method": {"search": "A learned potential (OrbMol-v2), with a correction for the solvent that we fitted to DFT, searched at random for the complexes, intermediates and saddles, with protons passing directly or by way of the other molecules. It kept only paths on which the named etchant breaks the named bond, though a water may bind the centre too, and which leave the cluster's other bonds whole. So an attack by another of the molecules, on another bond or on a capping group may be faster. Most of that search ran on a quicker network that we taught to copy the potential, which then refined the lowest. All structures are closed shells, so no path by way of radicals, or of the solid's own electrons and holes, was searched.", "structures_and_vibrations": "B3LYP-D4 in PySCF, in a C-PCM continuum of water with SMD's radii (but at least 2 Å for metals), then converged the lowest candidates, followed each saddle downhill to both its ends by relaxations in short steps, and gave the vibrations, by differences of its forces. Its basis is def2-SVP on H to F, and def2-TZVP on heavier atoms without the main groups' f functions, with diffuse functions on N, chalcogens and halogens. Every structure, vibration and energy here is from DFT or beyond. ", "energies": "Final energies are single points by PySCF, in the def2-TZVPD basis with density fitting, in SMD's continuum of water at 25 °C, with SMD18's radii for Br and I and at least 2 Å for each metal. Elements past Kr have def2's scalar-relativistic core potentials, and there is no other relativity, no spin–orbit coupling and no counterpoise correction. The second continuum is C-PCM, with 1.2 times the van der Waals radii (1.32 Å for H, and at least 2.4 Å for metals) and no surface tensions. The values in a vacuum are on the same structures. There most ions with two or more negative charges don't bind their last electrons, which only the basis holds in. CCSD(T) is a composite estimate of its basis limit in a vacuum, with ωB97M-V's solvation energy added: Hartree–Fock in quadruple zeta, MP2's correlation extrapolated from triple and quadruple zeta (both by PySCF), and Psi4's DLPNO-CCSD(T) less its local MP2 in triple zeta, with its normal cut-offs, but for a tight one on pairs and looser ones on triples. The bases are jun-cc-pV(n+d)Z for H, B to F and Al to Cl, cc-pwCVnZ for the d block, and aug-cc-pwCVnZ less its highest diffuse shell for the heavier p block, with core potentials from Cu on. The d block's outer cores and the heavier p block's d shells are correlated, and other cores are frozen. On 14 small reactions of ours, the local approximation was 0.014 eV (0.6% of their mean size) from canonical CCSD(T) on average, and at most 0.04 eV (3%), and bound every complex a little too weakly.", "charges_and_bond_orders": "Charges, Wiberg's bond orders (both in intrinsic atomic orbitals) and frontier levels are ωB97M-V's in SMD. Atoms are numbered by their lines in that point's own structure, and angles are in degrees.", "free_energies": "A free energy adds to each method's energy the zero-point and thermal terms of a rigid rotor and harmonic oscillator, with Grimme's free-rotor entropy for soft modes, at 1 mol/L. Each state is the lowest arrangement that was found for it, with no symmetry number or entropy of conformers, so values are for one bond. Changes of conformer and of hydrogen bonds, the moves of protons away from an intermediate's centre or within the reactants' and products' complexes, and a metal's uptake of water are all taken to be fast.", "barriers_and_rates": "The barrier is the largest rise in free energy along the path, from the separate reactants, their complex, or any intermediate that is reached before that rise's top. B3LYP-D4, with estimated thermal terms, judges which minima off the path are so reached. But where such a minimum seemed deep enough to raise the barrier, and its way in lay within about 30 kJ/mol of that top, ωB97M-V at 25 °C settles it for all methods. Every method's barrier is along the path that is lowest by ωB97M-V, which needn't be its own lowest. Rates are Eyring's, with no tunnelling or recrossing. The continuum is that of pure water at 25 °C at every temperature, which is a rough stand-in for a hot or concentrated bath, and its own entropy is counted in the energy. Bringing molecules together costs a gas's entropy here, so a barrier from the separate reactants probably grows too fast with temperature, by roughly 15 kJ/mol in 100 K, and these rates give no reliable activation energy."}, "known_errors": "These calculations missed their check against measurements, in every method. On 31 measured rates of molecules in water, ωB97M-V's barriers are 13 kJ/mol (17%) off on average, which is over a hundredfold in rate. It orders 49 of 53 clearly different pairs of molecules' rates rightly, but its differences are about as far off as the measured ones are large. Against 19 etch rates of Si, Ge and their compounds, each taken as one site's barrier, it's 27 kJ/mol (30%) off, and orders only 16 of 21 clear pairs rightly, so it doesn't predict selectivities. Its 22 activation energies are 30 kJ/mol (51%) too low on average. No molecule tested an oxidation, fluoride's attack on Si, or any bond of Si or Ge but Si–O, and nothing tested HfO₂, ZrO₂, a low-k film or any III–V compound but AlN. For Si–O bonds, ωB97M-V's barriers are 13 kJ/mol (19%) too high on average for four methylsiloxanes with H₃O⁺ and OH⁻, but 30 (30%) too low against six etch rates of silica. In our own tests, three new searches in place of the one, with an earlier and less thorough way of following them up, moved 102 barriers by 4 kJ/mol (6%) on average, 13 of them by over 10, and by at most 26. Converging and vibrating the structures again in a triple-zeta basis on every atom moved 21 smaller cases' barriers by 1.2 kJ/mol (1.4%) on average, and by at most 4. The forces leave out the grid's response. Adding it, on a finer grid, moved 34 structures' free energies by 0.3 kJ/mol on average (0.4% of a typical barrier), and by at most 3.", "separate_reactants": {"about": "The zero of every level is the cluster alone at 1 mol/L, and the etchant together with its waters at 1 mol/L, each in the continuum.", "cluster": {"centre": "Si2", "centre's_charge": 2.01, "centre's_neighbours": [{"atoms": "Si2–O12", "group": "O(Si), which leaves", "length_ang": 1.615, "bond_order": 0.74, "charge": -1.01, "hydrogen_bonds_accepted": 0}, {"atoms": "Si2–F1", "group": "F", "length_ang": 1.591, "bond_order": 0.66, "charge": -0.57, "hydrogen_bonds_accepted": 0, "angle_from_the_leaving_atom": 108}, {"atoms": "Si2–O3", "group": "O(Si)", "length_ang": 1.615, "bond_order": 0.74, "charge": -1.01, "hydrogen_bonds_accepted": 0, "angle_from_the_leaving_atom": 111}, {"atoms": "Si2–O9", "group": "O(Si)", "length_ang": 1.615, "bond_order": 0.74, "charge": -1.01, "hydrogen_bonds_accepted": 0, "angle_from_the_leaving_atom": 111}], "highest_filled_eV": -10.83, "lowest_empty_eV": 0.785}, "etchant_with_its_waters": {"molecules": "F⁻ + 3 H₂O", "highest_filled_eV": -11.043, "imaginary_modes_counted_as_real_per_cm": ["44i"]}}, "mechanism": "associative: the centre takes a new group, and the bond breaks afterwards", "lowest_path_found": [{"point": "the reactants' complex", "molecules": "Si₅H₇O₆F + F⁻ + 3 H₂O", "free_energy_at_25_C_kJ_per_mol": {"ωB97M-V": 39.9, "PBE0-D3(BJ)": 42.2, "r²SCAN-D4": 37.1, "LC-ωPBE-D3(BJ)": 42.9, "ωB97M-V in C-PCM": 44.7}, "energy_without_thermal_terms_by_ωB97M-V_kJ_per_mol": -26.1, "centre": "Si2", "centre's_charge": 2.0, "centre's_neighbours": [{"atoms": "Si2–O12", "group": "O(Si), which leaves", "length_ang": 1.615, "bond_order": 0.74, "charge": -1.01, "hydrogen_bonds_accepted": 0}, {"atoms": "Si2–F1", "group": "F", "length_ang": 1.59, "bond_order": 0.66, "charge": -0.56, "hydrogen_bonds_accepted": 0, "angle_from_the_leaving_atom": 109}, {"atoms": "Si2–O3", "group": "O(Si)", "length_ang": 1.618, "bond_order": 0.73, "charge": -1.01, "hydrogen_bonds_accepted": 1, "angle_from_the_leaving_atom": 110}, {"atoms": "Si2–O9", "group": "O(Si)", "length_ang": 1.615, "bond_order": 0.74, "charge": -1.01, "hydrogen_bonds_accepted": 0, "angle_from_the_leaving_atom": 111}]}, {"point": "saddle 1", "what": "Between the two ends of its descents, Si2–F13 forms.", "unstable_mode_per_cm": "142i", "that_mode_mostly_changes": ["Si2–F13"], "free_energy_at_25_C_kJ_per_mol": {"ωB97M-V": 40.4, "PBE0-D3(BJ)": 49.9, "r²SCAN-D4": 38.8, "LC-ωPBE-D3(BJ)": 47.7, "ωB97M-V in C-PCM": 45.3}, "energy_without_thermal_terms_by_ωB97M-V_kJ_per_mol": -24.7, "centre": "Si2", "centre's_charge": 1.96, "centre's_neighbours": [{"atoms": "Si2–O12", "group": "O(Si), which leaves", "length_ang": 1.66, "bond_order": 0.67, "charge": -1.02, "hydrogen_bonds_accepted": 0}, {"atoms": "Si2–F1", "group": "F", "length_ang": 1.597, "bond_order": 0.65, "charge": -0.56, "hydrogen_bonds_accepted": 0, "angle_from_the_leaving_atom": 100}, {"atoms": "Si2–O3", "group": "O(Si)", "length_ang": 1.621, "bond_order": 0.72, "charge": -1.0, "hydrogen_bonds_accepted": 0, "angle_from_the_leaving_atom": 102}, {"atoms": "Si2–O9", "group": "O(Si)", "length_ang": 1.622, "bond_order": 0.72, "charge": -1.01, "hydrogen_bonds_accepted": 0, "angle_from_the_leaving_atom": 103}, {"atoms": "Si2–F13", "group": "F", "length_ang": 2.368, "bond_order": 0.16, "charge": -0.63, "hydrogen_bonds_accepted": 3, "angle_from_the_leaving_atom": 177}]}, {"point": "intermediate 1", "what": "an adduct", "molecules": "Si₅H₇O₆F₂⁻ + 3 H₂O", "free_energy_at_25_C_kJ_per_mol": {"ωB97M-V": 7.4, "PBE0-D3(BJ)": 16.7, "r²SCAN-D4": 6.4, "LC-ωPBE-D3(BJ)": 16.0, "ωB97M-V in C-PCM": 5.2}, "energy_without_thermal_terms_by_ωB97M-V_kJ_per_mol": -68.9, "centre": "Si2", "centre's_charge": 1.94, "centre's_neighbours": [{"atoms": "Si2–O12", "group": "O(Si), which leaves", "length_ang": 1.765, "bond_order": 0.53, "charge": -1.01, "hydrogen_bonds_accepted": 1}, {"atoms": "Si2–F1", "group": "F", "length_ang": 1.725, "bond_order": 0.49, "charge": -0.62, "hydrogen_bonds_accepted": 1, "angle_from_the_leaving_atom": 175}, {"atoms": "Si2–O3", "group": "O(Si)", "length_ang": 1.665, "bond_order": 0.66, "charge": -1.01, "hydrogen_bonds_accepted": 0, "angle_from_the_leaving_atom": 93}, {"atoms": "Si2–O9", "group": "O(Si)", "length_ang": 1.664, "bond_order": 0.67, "charge": -1.01, "hydrogen_bonds_accepted": 0, "angle_from_the_leaving_atom": 92}, {"atoms": "Si2–F13", "group": "F", "length_ang": 1.642, "bond_order": 0.6, "charge": -0.59, "hydrogen_bonds_accepted": 0, "angle_from_the_leaving_atom": 88}]}, {"point": "saddle 2", "what": "Between the two ends of its descents, Si2–O12 breaks.", "unstable_mode_per_cm": "191i", "that_mode_mostly_changes": ["Si2–O12"], "free_energy_at_25_C_kJ_per_mol": {"ωB97M-V": 49.0, "PBE0-D3(BJ)": 58.9, "r²SCAN-D4": 45.2, "LC-ωPBE-D3(BJ)": 61.4, "ωB97M-V in C-PCM": 48.2}, "energy_without_thermal_terms_by_ωB97M-V_kJ_per_mol": -26.9, "centre": "Si2", "centre's_charge": 2.0, "centre's_neighbours": [{"atoms": "Si2–O12", "group": "O(Si), which leaves", "length_ang": 2.306, "bond_order": 0.22, "charge": -1.04, "hydrogen_bonds_accepted": 2}, {"atoms": "Si2–F1", "group": "F", "length_ang": 1.604, "bond_order": 0.63, "charge": -0.57, "hydrogen_bonds_accepted": 0, "angle_from_the_leaving_atom": 78}, {"atoms": "Si2–O3", "group": "O(Si)", "length_ang": 1.616, "bond_order": 0.73, "charge": -1.01, "hydrogen_bonds_accepted": 0, "angle_from_the_leaving_atom": 85}, {"atoms": "Si2–O9", "group": "O(Si)", "length_ang": 1.616, "bond_order": 0.74, "charge": -1.01, "hydrogen_bonds_accepted": 0, "angle_from_the_leaving_atom": 85}, {"atoms": "Si2–F13", "group": "F", "length_ang": 1.642, "bond_order": 0.57, "charge": -0.61, "hydrogen_bonds_accepted": 0, "angle_from_the_leaving_atom": 173}]}, {"point": "the products' complex", "molecules": "Si₅H₉O₇F₂⁻ + 2 H₂O", "free_energy_at_25_C_kJ_per_mol": {"ωB97M-V": -7.0, "PBE0-D3(BJ)": 2.6, "r²SCAN-D4": -11.0, "LC-ωPBE-D3(BJ)": 4.5, "ωB97M-V in C-PCM": -6.6}, "energy_without_thermal_terms_by_ωB97M-V_kJ_per_mol": -85.9, "centre": "Si2", "centre's_charge": 1.94, "centre's_neighbours": [{"atoms": "Si2–O12", "group": "OH(Si), which leaves", "length_ang": 4.302, "bond_order": 0, "charge": -0.91, "hydrogen_bonds_accepted": 1}, {"atoms": "Si2–F1", "group": "F", "length_ang": 1.71, "bond_order": 0.48, "charge": -0.62, "hydrogen_bonds_accepted": 1}, {"atoms": "Si2–O3", "group": "O(Si)", "length_ang": 1.666, "bond_order": 0.66, "charge": -1.02, "hydrogen_bonds_accepted": 0}, {"atoms": "Si2–O9", "group": "O(Si)", "length_ang": 1.685, "bond_order": 0.63, "charge": -1.0, "hydrogen_bonds_accepted": 1}, {"atoms": "Si2–F13", "group": "F", "length_ang": 1.742, "bond_order": 0.46, "charge": -0.64, "hydrogen_bonds_accepted": 0}, {"atoms": "Si2–O16", "group": "OH", "length_ang": 1.668, "bond_order": 0.73, "charge": -0.91, "hydrogen_bonds_accepted": 0}]}], "barrier": {"at_25_C_kJ_per_mol": {"ωB97M-V": 49.0, "PBE0-D3(BJ)": 58.9, "r²SCAN-D4": 45.2, "LC-ωPBE-D3(BJ)": 61.4, "ωB97M-V in C-PCM": 48.2}, "range_over_the_methods_kJ_per_mol": 16.2, "that_range_as_percent_of_ωB97M-V's_barrier": 33, "by_ωB97M-V_it_runs": "from the separate reactants to saddle 2", "its_parts_by_ωB97M-V_kJ_per_mol": {"energy_in_a_vacuum": -100.1, "the_continuum": 73.1, "zero_point_energy": 13.2, "thermal_enthalpy": -4.0, "minus_T_times_entropy": 66.7}, "the_same_rise_by_the_structures'_B3LYP-D4_kJ_per_mol": 70.5}, "rates": [{"celsius": 25, "barrier_by_ωB97M-V_kJ_per_mol": 49.0, "log10_of_the_rate_per_second_with_1_mol_per_L_of_etchant": {"ωB97M-V": 4.2, "PBE0-D3(BJ)": 2.5, "r²SCAN-D4": 4.9, "LC-ωPBE-D3(BJ)": 2.0, "ωB97M-V in C-PCM": 4.4}, "log10_of_the_dilute_rate_constant_from_the_separate_reactants_by_ωB97M-V_L_per_mol_s": 4.2}, {"celsius": 80, "barrier_by_ωB97M-V_kJ_per_mol": 60.5, "log10_of_the_rate_per_second_with_1_mol_per_L_of_etchant": {"ωB97M-V": 3.9, "PBE0-D3(BJ)": 2.5, "r²SCAN-D4": 4.5, "LC-ωPBE-D3(BJ)": 2.1, "ωB97M-V in C-PCM": 4.0}}], "another_path": {"mechanism": "associative: the centre takes a new group, and the bond breaks afterwards", "points": ["the reactants' complex", "saddle 1", "intermediate 1", {"point": "saddle 3", "what": "Between the two ends of its descents, Si2–O16 forms.", "unstable_mode_per_cm": "71i", "that_mode_mostly_changes": ["Si2–O16"], "free_energy_at_25_C_kJ_per_mol": {"ωB97M-V": 21.3, "PBE0-D3(BJ)": 33.9, "r²SCAN-D4": 21.3, "LC-ωPBE-D3(BJ)": 32.1, "ωB97M-V in C-PCM": 17.8}, "energy_without_thermal_terms_by_ωB97M-V_kJ_per_mol": -56.1, "centre": "Si2", "centre's_charge": 1.93, "centre's_neighbours": [{"atoms": "Si2–O12", "group": "O(Si), which leaves", "length_ang": 1.741, "bond_order": 0.57, "charge": -1.0, "hydrogen_bonds_accepted": 1}, {"atoms": "Si2–F1", "group": "F", "length_ang": 1.686, "bond_order": 0.54, "charge": -0.63, "hydrogen_bonds_accepted": 0, "angle_from_the_leaving_atom": 162}, {"atoms": "Si2–O3", "group": "O(Si)", "length_ang": 1.668, "bond_order": 0.64, "charge": -1.02, "hydrogen_bonds_accepted": 0, "angle_from_the_leaving_atom": 100}, {"atoms": "Si2–O9", "group": "O(Si)", "length_ang": 1.713, "bond_order": 0.59, "charge": -1.02, "hydrogen_bonds_accepted": 0, "angle_from_the_leaving_atom": 89}, {"atoms": "Si2–F13", "group": "F", "length_ang": 1.669, "bond_order": 0.56, "charge": -0.61, "hydrogen_bonds_accepted": 0, "angle_from_the_leaving_atom": 87}, {"atoms": "Si2–O16", "group": "OH₂", "length_ang": 2.93, "bond_order": 0.06, "charge": -0.81, "hydrogen_bonds_accepted": 0, "angle_from_the_leaving_atom": 82}]}, {"point": "intermediate 2", "what": "an adduct", "molecules": "Si₅H₉O₇F₂⁻ + 2 H₂O", "free_energy_at_25_C_kJ_per_mol": {"ωB97M-V": 9.8, "PBE0-D3(BJ)": 25.1, "r²SCAN-D4": 8.5, "LC-ωPBE-D3(BJ)": 20.5, "ωB97M-V in C-PCM": 6.9}, "energy_without_thermal_terms_by_ωB97M-V_kJ_per_mol": -77.8, "centre": "Si2", "centre's_charge": 1.89, "centre's_neighbours": [{"atoms": "Si2–O12", "group": "O(Si), which leaves", "length_ang": 1.774, "bond_order": 0.52, "charge": -1.0, "hydrogen_bonds_accepted": 1}, {"atoms": "Si2–F1", "group": "F", "length_ang": 1.701, "bond_order": 0.51, "charge": -0.65, "hydrogen_bonds_accepted": 0, "angle_from_the_leaving_atom": 173}, {"atoms": "Si2–O3", "group": "O(Si)", "length_ang": 1.726, "bond_order": 0.57, "charge": -1.02, "hydrogen_bonds_accepted": 0, "angle_from_the_leaving_atom": 95}, {"atoms": "Si2–O9", "group": "O(Si)", "length_ang": 1.745, "bond_order": 0.54, "charge": -1.03, "hydrogen_bonds_accepted": 0, "angle_from_the_leaving_atom": 91}, {"atoms": "Si2–F13", "group": "F", "length_ang": 1.696, "bond_order": 0.51, "charge": -0.64, "hydrogen_bonds_accepted": 0, "angle_from_the_leaving_atom": 88}, {"atoms": "Si2–O16", "group": "OH₂", "length_ang": 1.982, "bond_order": 0.35, "charge": -0.69, "hydrogen_bonds_accepted": 0, "angle_from_the_leaving_atom": 88}]}, {"point": "saddle 4", "what": "Between the two ends of its descents, Si2–O12 breaks, H24 moves from O15 to O14, H26 moves from O14 to O12 and H29 moves from O16 to O15.", "unstable_mode_per_cm": "367i", "that_mode_mostly_changes": ["O15–H24", "O14–H24"], "free_energy_at_25_C_kJ_per_mol": {"ωB97M-V": 54.0, "PBE0-D3(BJ)": 61.5, "r²SCAN-D4": 39.6, "LC-ωPBE-D3(BJ)": 59.8, "ωB97M-V in C-PCM": 54.7}, "energy_without_thermal_terms_by_ωB97M-V_kJ_per_mol": -27.7, "centre": "Si2", "centre's_charge": 1.87, "centre's_neighbours": [{"atoms": "Si2–O12", "group": "O(Si), which leaves", "length_ang": 1.857, "bond_order": 0.44, "charge": -0.98, "hydrogen_bonds_accepted": 1}, {"atoms": "Si2–F1", "group": "F", "length_ang": 1.716, "bond_order": 0.49, "charge": -0.66, "hydrogen_bonds_accepted": 0, "angle_from_the_leaving_atom": 178}, {"atoms": "Si2–O3", "group": "O(Si)", "length_ang": 1.763, "bond_order": 0.54, "charge": -1.02, "hydrogen_bonds_accepted": 0, "angle_from_the_leaving_atom": 90}, {"atoms": "Si2–O9", "group": "O(Si)", "length_ang": 1.762, "bond_order": 0.53, "charge": -1.03, "hydrogen_bonds_accepted": 0, "angle_from_the_leaving_atom": 90}, {"atoms": "Si2–F13", "group": "F", "length_ang": 1.711, "bond_order": 0.49, "charge": -0.65, "hydrogen_bonds_accepted": 0, "angle_from_the_leaving_atom": 88}, {"atoms": "Si2–O16", "group": "OH", "length_ang": 1.791, "bond_order": 0.53, "charge": -0.86, "hydrogen_bonds_accepted": 1, "angle_from_the_leaving_atom": 90}], "other_changing_bonds": [{"atoms": "O12–H26", "length_ang": 1.486, "bond_order": 0.2}, {"atoms": "O14–H24", "length_ang": 1.135, "bond_order": 0.5}, {"atoms": "O14–H26", "length_ang": 1.046, "bond_order": 0.62}, {"atoms": "O15–H24", "length_ang": 1.303, "bond_order": 0.34}, {"atoms": "O15–H29", "length_ang": 1.042, "bond_order": 0.63}, {"atoms": "O16–H29", "length_ang": 1.496, "bond_order": 0.21}]}, "the products' complex"], "barrier_at_25_C_kJ_per_mol": {"ωB97M-V": 54.0, "PBE0-D3(BJ)": 61.5, "r²SCAN-D4": 39.6, "LC-ωPBE-D3(BJ)": 59.8, "ωB97M-V in C-PCM": 54.7}}, "net_reaction": {"about": "That bond's reaction with the neutral reagent, between separate molecules in the continuum with no explicit water, each at 1 mol/L but for water, which is pure. Against eight measured equilibria, ωB97M-V's net reactions are 28 kJ/mol (109%) too favourable for the four in which HF replaces a borate's OH, and 6 (47%) off on average for the rest. Against the NBS tables (Wagman et al., J. Phys. Chem. Ref. Data 11, Suppl. 2, 1982), ωB97M-V in SMD hydrates a lone HF 14 kJ/mol (43%) too weakly, and a water 4 kJ/mol (16%) too strongly, which by itself makes the side with HF too high.", "smiles": "F + F[Si]12O[SiH2]O[SiH](O[SiH2]O1)O[SiH2]O2 >> O[SiH2]O[SiH]1O[SiH2]O[Si](F)(F)O[SiH2]O1", "free_energy_at_25_C_kJ_per_mol": {"ωB97M-V": -11.8, "PBE0-D3(BJ)": -8.2, "r²SCAN-D4": -17.0, "LC-ωPBE-D3(BJ)": -6.3, "CCSD(T)": -9.9, "ωB97M-V in C-PCM": -9.5}, "energy_without_thermal_terms_by_ωB97M-V_kJ_per_mol": -49.1}, "other_saddles_or_held_points": {"about": "These are the structures' own B3LYP-D4 energies, with no thermal terms, above the reactants' complex. None is on the paths above.", "list": [{"between": ["the products' complex", "an adduct"], "is_a_saddle": true, "energy_kJ_per_mol": 9.1, "changing_bonds_ang": ["Si–O 2.40"]}, {"between": ["the reactants' complex", "an adduct"], "is_a_saddle": true, "energy_kJ_per_mol": 22.7, "changing_bonds_ang": ["Si–O 2.33", "F–H 1.46", "O–H 1.03"]}, {"between": ["the products' complex", "an adduct"], "is_a_saddle": true, "energy_kJ_per_mol": 23.4, "changing_bonds_ang": ["Si–O 1.85", "O–H 1.34", "O–H 1.11"]}, {"between": ["intermediate 2", "an adduct"], "is_a_saddle": true, "energy_kJ_per_mol": 26.5, "changing_bonds_ang": ["O–H 1.49", "O–H 1.05", "O–H 1.27", "O–H 1.15", "O–H 1.05", "O–H 1.47"]}, {"between": ["intermediate 2", "an adduct"], "is_a_saddle": true, "energy_kJ_per_mol": 27.4, "changing_bonds_ang": ["O–H 1.49", "O–H 1.16", "O–H 1.04", "O–H 1.26", "O–H 1.05", "O–H 1.46"]}, {"between": ["intermediate 2", "an adduct"], "is_a_saddle": true, "energy_kJ_per_mol": 32.7, "changing_bonds_ang": ["Si–F 2.12", "F–H 1.15", "O–H 1.02", "O–H 1.20", "O–H 1.56"]}, {"between": ["an adduct", "an adduct"], "is_a_saddle": true, "energy_kJ_per_mol": 40.0, "changing_bonds_ang": ["Si–F 2.08", "F–H 1.17", "O–H 1.18"]}]}, "starts_in_the_search": 10056, "series": ["SiF with three bridges to a siloxane cage, in which what changes is the cage", "SiF–O at a bridgehead of the cage Si(OSiH₂O)₃SiH with each etchant"], "structures_ang": {"the separate cluster": ["F 0.180 -1.635 -3.010", "Si 0.095 -0.876 -1.614", "O -0.776 -1.783 -0.601", "Si -1.382 -1.867 0.934", "O -0.910 -0.519 1.744", "Si -0.111 0.903 1.669", "O -0.776 1.813 0.486", "Si -1.095 1.950 -1.119", "O -0.617 0.552 -1.860", "O 1.448 0.605 1.283", "Si 2.484 -0.072 0.204", "O 1.596 -0.675 -1.053", "H -2.853 -1.900 0.855", "H -0.818 -3.055 1.596", "H -0.193 1.598 2.949", "H -0.314 3.067 -1.678", "H -2.546 2.111 -1.314", "H 3.388 0.967 -0.318", "H 3.201 -1.185 0.848"], "the reactants' complex": ["F 1.875 -1.866 0.959", "Si 0.867 -1.160 -0.048", "O 1.426 0.328 -0.347", "Si 1.220 1.591 -1.402", "O -0.267 1.460 -2.081", "Si -1.521 0.471 -2.419", "O -2.280 0.089 -1.026", "Si -2.181 -0.765 0.373", "O -0.587 -1.115 0.654", "O -0.932 -0.903 -3.083", "Si 0.076 -2.184 -2.883", "O 0.811 -2.024 -1.411", "F 0.414 1.123 3.253", "O -0.250 -1.330 3.737", "O -0.893 2.320 1.354", "O 2.821 1.182 2.294", "H 1.323 2.851 -0.653", "H 2.240 1.474 -2.460", "H -2.447 1.125 -3.338", "H -2.705 0.031 1.489", "H -2.900 -2.042 0.203", "H -0.713 -3.428 -2.884", "H 1.113 -2.161 -3.927", "H -0.375 -1.717 2.858", "H 0.002 -0.381 3.547", "H -0.390 1.858 2.082", "H -0.340 3.079 1.121", "H 1.897 1.157 2.671", "H 2.698 0.937 1.364"], "saddle 1": ["F 1.572 -1.909 1.191", "Si 0.601 -1.074 0.236", "O 1.278 0.206 -0.491", "Si 1.060 1.633 -1.266", "O -0.380 1.564 -2.064", "Si -1.520 0.478 -2.503", "O -2.423 0.100 -1.196", "Si -2.452 -0.781 0.192", "O -0.922 -0.920 0.771", "O -0.785 -0.878 -3.043", "Si 0.263 -2.088 -2.647", "O 0.436 -2.145 -1.022", "F 0.896 0.370 2.089", "O -0.200 -0.921 4.091", "O -1.009 2.160 1.740", "O 3.313 1.344 1.862", "H 1.020 2.758 -0.318", "H 2.153 1.778 -2.245", "H -2.369 1.047 -3.546", "H -3.272 -0.074 1.188", "H -2.982 -2.125 -0.111", "H -0.305 -3.368 -3.104", "H 1.560 -1.797 -3.291", "H -0.991 -1.332 3.713", "H 0.214 -0.438 3.329", "H -0.285 1.494 1.865", "H -0.546 2.997 1.595", "H 2.398 0.965 1.931", "H 3.677 0.956 1.053"], "intermediate 1": ["F 1.842 1.922 0.368", "Si 0.422 1.116 -0.188", "O 0.992 1.105 -1.753", "Si 2.123 0.341 -2.646", "O 1.747 -1.266 -2.702", "Si 0.518 -2.235 -2.221", "O 0.629 -2.486 -0.613", "Si 0.434 -1.770 0.861", "O 0.817 -0.186 0.771", "O -0.902 -1.500 -2.557", "Si -1.760 -0.183 -2.033", "O -1.118 0.390 -0.655", "F -0.420 2.407 0.375", "O 1.665 2.066 3.187", "O -2.657 0.529 1.625", "O -0.737 0.681 3.615", "H 3.467 0.464 -2.048", "H 2.080 0.892 -4.014", "H 0.603 -3.513 -2.926", "H 1.383 -2.410 1.792", "H -0.961 -1.976 1.298", "H -3.139 -0.634 -1.749", "H -1.748 0.817 -3.122", "H 0.813 1.592 3.314", "H 1.811 2.044 2.222", "H -3.109 -0.322 1.729", "H -2.169 0.451 0.771", "H -1.424 0.641 2.905", "H -1.202 1.023 4.393"], "saddle 2": ["F -2.377 -0.371 0.691", "Si -1.057 -0.525 1.589", "O -0.387 0.829 2.161", "Si 0.878 1.869 2.132", "O 2.279 1.032 1.943", "Si 2.986 0.017 0.870", "O 2.492 -1.511 1.190", "Si 1.237 -2.515 0.847", "O -0.161 -1.855 1.389", "O 2.521 0.425 -0.635", "Si 1.044 0.524 -1.411", "O -0.169 0.130 -0.436", "F -1.861 -0.984 2.945", "O -1.671 -1.680 -1.878", "O -3.076 0.541 -2.925", "O -1.966 2.175 -0.890", "H 0.717 2.822 1.017", "H 0.930 2.547 3.438", "H 4.439 0.096 1.010", "H 1.160 -2.730 -0.610", "H 1.450 -3.772 1.583", "H 1.144 -0.390 -2.578", "H 0.944 1.922 -1.902", "H -1.052 -2.095 -2.497", "H -1.115 -1.068 -1.331", "H -2.632 -0.292 -2.654", "H -2.762 1.188 -2.257", "H -1.344 1.442 -0.647", "H -2.590 2.230 -0.152"], "the products' complex": ["F -0.245 2.417 -0.982", "Si 0.477 2.010 0.513", "O -0.945 1.308 1.026", "Si -1.398 0.309 2.232", "O -0.532 -1.087 2.206", "Si 0.567 -2.068 1.517", "O 1.940 -1.258 1.187", "Si 2.657 -0.093 0.279", "O 1.547 0.982 -0.284", "O -0.038 -2.684 0.134", "Si -1.215 -2.653 -1.013", "O -1.323 -1.188 -1.732", "F 1.246 1.630 2.030", "O -2.679 1.276 -1.747", "O 0.762 0.064 -2.779", "O 0.809 3.628 0.742", "H -2.816 -0.035 2.002", "H -1.218 0.930 3.560", "H 0.882 -3.159 2.442", "H 3.699 0.554 1.097", "H 3.247 -0.731 -0.916", "H -0.860 -3.709 -1.986", "H -2.531 -2.900 -0.389", "H -2.368 0.348 -1.720", "H -1.892 1.771 -1.445", "H 1.268 3.809 1.574", "H 1.032 0.560 -1.973", "H -0.527 -0.768 -2.173", "H 0.453 0.739 -3.403"], "saddle 3": ["F -2.573 1.483 0.487", "Si -1.069 0.728 0.584", "O -0.217 2.029 1.188", "Si 1.320 2.447 1.516", "O 2.218 2.461 0.132", "Si 2.253 1.782 -1.354", "O 0.983 2.323 -2.232", "Si -0.645 2.010 -2.219", "O -0.936 0.857 -1.119", "O 2.156 0.160 -1.199", "Si 1.172 -1.032 -0.617", "O 0.184 -0.480 0.560", "F -1.654 -0.040 1.946", "O -0.006 -2.473 2.478", "O -1.326 -3.716 0.395", "O -2.625 -1.463 -0.586", "H 1.325 3.817 2.063", "H 1.944 1.491 2.458", "H 3.500 2.147 -2.024", "H -1.022 1.511 -3.557", "H -1.338 3.279 -1.907", "H 0.433 -1.616 -1.754", "H 2.054 -2.047 -0.003", "H -0.865 -3.382 1.203", "H 0.064 -1.663 1.920", "H 0.905 -2.790 2.575", "H -2.157 -2.276 -0.286", "H -2.136 -1.157 -1.364", "H -1.944 -4.390 0.715"], "intermediate 2": ["F -2.733 1.087 0.211", "Si -1.207 0.337 0.254", "O -0.482 1.713 1.003", "Si 0.928 2.068 1.700", "O 2.128 2.225 0.565", "Si 2.306 1.918 -1.029", "O 1.078 2.597 -1.867", "Si -0.522 2.224 -2.113", "O -0.897 0.830 -1.391", "O 2.303 0.303 -1.276", "Si 1.371 -1.003 -0.871", "O 0.278 -0.633 0.270", "F -1.647 -0.409 1.711", "O 0.382 -2.546 2.205", "O -1.421 -3.566 0.402", "O -2.119 -1.214 -0.576", "H 0.810 3.379 2.378", "H 1.370 1.037 2.667", "H 3.577 2.480 -1.488", "H -0.707 2.071 -3.574", "H -1.316 3.371 -1.618", "H 0.756 -1.520 -2.113", "H 2.286 -2.019 -0.305", "H -0.800 -3.330 1.136", "H -0.067 -2.284 3.021", "H 0.340 -1.746 1.623", "H -2.166 -4.017 0.827", "H -1.968 -1.236 -1.535", "H -1.860 -2.118 -0.215"], "saddle 4": ["F -2.754 1.058 0.136", "Si -1.253 0.225 0.158", "O -0.509 1.634 0.912", "Si 0.853 1.979 1.688", "O 2.112 2.200 0.622", "Si 2.317 1.963 -0.980", "O 1.088 2.645 -1.813", "Si -0.495 2.223 -2.101", "O -0.840 0.785 -1.462", "O 2.353 0.359 -1.293", "Si 1.448 -0.977 -0.934", "O 0.364 -0.682 0.246", "F -1.626 -0.433 1.692", "O 0.249 -2.575 1.902", "O -1.627 -3.437 0.627", "O -2.023 -1.228 -0.551", "H 0.695 3.268 2.404", "H 1.280 0.935 2.650", "H 3.583 2.567 -1.399", "H -0.641 2.140 -3.573", "H -1.336 3.326 -1.582", "H 0.835 -1.464 -2.188", "H 2.390 -1.998 -0.417", "H -0.645 -3.060 1.396", "H -0.031 -2.276 2.783", "H 0.353 -1.720 1.309", "H -2.411 -3.641 1.161", "H -1.891 -1.259 -1.508", "H -1.837 -2.556 0.112"]}, "run_times": ["search by a learned potential (OrbMol-v2) plus a model of solvation (29 atoms): 991 s on 32 vCPUs (AMD EPYC).", "convergence of saddles, with the descents to their ends, by B3LYP-D4 in C-PCM water, in PySCF, 11 runs (29 atoms): 422 to 1,945 s each on 16 vCPUs (AMD EPYC, Intel Xeon).", "relaxation of the lowest candidates by B3LYP-D4 in C-PCM water, in PySCF, 6 runs (29 atoms): 54 to 790 s each on 16 vCPUs (AMD EPYC).", "vibrations by B3LYP-D4 in C-PCM water, in PySCF, 8 runs (29 atoms): 839 to 1,410 s each on 32 vCPUs (AMD EPYC).", "def2-TZVPD single points in PySCF, in four functionals in SMD water, and in ωB97M-V also in C-PCM and a vacuum, 12 runs (29 atoms): 650 to 1,418 s each on 8 vCPUs (AMD EPYC, Intel Xeon).", "search by a learned potential (OrbMol-v2) plus a model of solvation, 3 runs (10 to 21 atoms): 26 to 205 s each on 16 vCPUs (AMD EPYC, Intel Xeon).", "relaxation of the lowest candidates by B3LYP-D4 in C-PCM water, in PySCF, 2 runs (19 to 21 atoms): 70 to 513 s each on 8 vCPUs (AMD EPYC).", "vibrations by B3LYP-D4 in C-PCM water, in PySCF, 2 runs (19 to 21 atoms): 524 to 912 s each on 16 vCPUs (AMD EPYC, Intel Xeon).", "relaxation of the lowest candidates by B3LYP-D4 in C-PCM water, in PySCF, 2 runs (2 to 10 atoms): 12 to 149 s each on 4 vCPUs (AMD EPYC, Intel Xeon).", "vibrations by B3LYP-D4 in C-PCM water, in PySCF, 2 runs (2 to 10 atoms): 7 to 75 s each on 4 vCPUs (AMD EPYC, Intel Xeon).", "search by a learned potential (OrbMol-v2) plus a model of solvation (2 atoms): 11 s on 4 vCPUs (AMD EPYC).", "def2-TZVPD single points in PySCF, in four functionals in SMD water, and in ωB97M-V also in C-PCM and a vacuum, 4 runs (2 to 21 atoms): 11 to 846 s each on 4 vCPUs (AMD EPYC, Intel Xeon)."]}